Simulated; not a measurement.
{"formula": "NaRhF5", "space_group": "C2/c", "property": "magnetic ordering temperature, exchange couplings and magnons", "method": {"name": "r²SCAN fit to collinear orders' energies, with a classical Monte Carlo", "program": "The DFT code and UppASD 6.0.2", "known_error": "On insulators in our tests, it came within a quarter of the measured ordering temperature for 8 of 17, and was mostly too high."}, "notes": ["These values belong to the calculated collinear order, which may well not be the real one, and another order would have others.", "The couplings are from the energies of collinear orders, with the relaxed crystal held. 16 runs were made, in cells of up to 28 atoms. The k-meshes have 50 to 100 points.", "The model leaves out anisotropy, which can hold a collinear order against a small gain.", "The Curie–Weiss temperature is much rougher than an ordering temperature, and can have the wrong sign where couplings compete.", "A coupling's neighbours are the number of such pairs that an atom of its first site has, on average.", "With the same couplings, quantum spins S would have mean-field and Curie–Weiss temperatures (S + 1)/S times as large as these classical ones.", "The remaining notes are on the crystal's structure and ground state.", "r²SCAN can choose the wrong magnetic order, or give one to a crystal that really has none."], "caution": "Some of these results are doubtful; see the notes after them.", "values": {"neel_temperature_K": null, "mean_field_temperature_K": null, "curie_weiss_temperature_K": -7.5, "model_keeps_the_order": false, "magnon_bandwidth_meV": null, "mean_spins_with_what_they_induce_μB": {"Rh": 1.0}, "chief_couplings": [{"pair": "Rh–Rh", "distance_Å": 3.75, "neighbours": 2, "spins": "opposed", "J_meV": -0.61}, {"pair": "Rh–Rh", "distance_Å": 5.57, "neighbours": 4, "spins": "opposed", "J_meV": -0.06}, {"pair": "Rh–Rh", "distance_Å": 5.58, "neighbours": 2, "spins": "parallel", "J_meV": -0.27}, {"pair": "Rh–Rh", "distance_Å": 5.58, "neighbours": 2, "spins": "parallel", "J_meV": 0.07}, {"pair": "Rh–Rh", "distance_Å": 6.56, "neighbours": 2, "spins": "parallel", "J_meV": -0.01}, {"pair": "Rh–Rh", "distance_Å": 7.5, "neighbours": 2, "spins": "parallel", "J_meV": -0.03}, {"pair": "Rh–Rh", "distance_Å": 7.56, "neighbours": 4, "spins": "opposed", "J_meV": 0.0}]}, "structure": {"cell": {"a": 9.037, "b": 6.56, "c": 7.502, "beta": 114.86}, "sites": [["Na", "4e", 0, 0.464, 0.25], ["Rh", "4a", 0, 0, 0], ["F", "4e", 0, 0.0956, 0.25], ["F", "8f", 0.0219, 0.2832, 0.9667], ["F", "8f", 0.2279, 0.0297, 0.6234]], "relaxed_in": "r²SCAN", "starting_structure": "a calculated one from the Alexandria database"}, "ground_state": {"method": "r²SCAN", "program": "dft", "energy_above_hull_meV_per_atom": 1, "magnetic_order": "antiferromagnetic"}, "notes_on_the_results": {"notes": ["They are fitted to E = −Σ J e·e over pairs of unit vectors, so a positive J favours parallel spins. There are 7 couplings, out to 7.6 Å, which take in those of longer bonds. The fit misses the energies by 0.00 meV per spin, where those energies span 1.6 meV per spin. One of the orders lies 0.19 meV per spin below the calculated order.", "All of one atom's couplings add up to: Rh +0.96 meV. In such a sum each counts as positive where it favours this order. In the model, parallel spins lie 1.4 meV per spin above this order, with the structure held.", "Cooled in UppASD, the model ends in a spiral or canted state, 0.19 meV per spin below this order. That gain is 28.3% of the cooled state's energy. In that state the Rh–Rh pairs at 5.57 Å that are opposed in this order have a mean cosine of 0.00, and the Rh–Rh pairs at 5.58 Å that are parallel in this order have a mean cosine of 0.00.", "In a classical Monte Carlo (UppASD) the cooled state orders at 1.7 K, against 5.2 K in mean field. Since that state isn't the collinear order that was calculated, neither of its temperatures is given as a value.", "The remaining notes are on the crystal's structure and ground state.", "Without a U, the gap in r²SCAN of a compound with moments on an open d shell can be several times too narrow.", "The ground state leaves out spin–orbit coupling, which is strong on Rh, and can change or remove the moments, and with them the order and any gap."]}, "run_times": {"this_property": ["r²SCAN single point, 16 runs (spin-polarised): from 8 s to 43 s (both of those: 28 atoms, 60 k-points) on 16 vCPUs, summing to 5.8 min.", "UppASD, classical Heisenberg Monte Carlo temperature scan with the model's ground state (2 spins and 18 couplings per cell, supercells of some thousands of spins): 23 s on 16 vCPUs (AMD EPYC).", "Together these used 99 vCPU-minutes."]}}